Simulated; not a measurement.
{"material": "amorphous B₅₁H₂₈N₂₁ at 2.017 g/cm³", "nominal_atomic_percent": {"B": 51.0, "H": 28.0, "N": 21.0}, "how_its_cells_were_made": "Learned potentials (NEPs) cooled 6 melts of about 124 atoms (starting temperature 3200 to 3400 K) at 7.1 to 30 K/ps, at the stated density. Of several coolings of each, the amorphous one of lowest energy was annealed by the learned potential PET-MAD. The amorphous ones were 5 from NEP89. VASP, in r²SCAN+rVV10 without spin, then relaxed each glass's atoms at 0 K. Springs hindered gas molecules from forming while it was hot. The density is an input. So fast a quench leaves far more dangling bonds than a real film has, and the composition may really crystallise or unmix.", "remarks": ["Some of these results are doubtful; see the notes after them."], "cell": "Number 3 of 5. One cell's values scatter about the glass's.", "atoms_in_the_cell": {"B": 63, "H": 35, "N": 26}, "structure": {"method": "A learned potential's quench, last relaxed in r²SCAN+rVV10 by our DFT code.", "cubic_cell_side_angstrom": 9.617, "positions_angstrom": {"B": [[3.93, 8.39, 7.26], [4.55, 6.08, 0.12], [5.58, 6.71, 7.49], [9.54, 0.73, 5.04], [1.61, 7.64, 5.83], [2.77, 0.24, 3.64], [5.15, 0.85, 0.8], [8.42, 3.6, 6.13], [4.17, 8.51, 1.75], [1.33, 3.03, 4.21], [8.08, 3.53, 0.88], [4.79, 2.98, 6.58], [7.39, 6.83, 3.39], [0.73, 1.83, 7.5], [5.47, 6.39, 4.99], [9.5, 7.41, 4.3], [4.01, 9.12, 5.65], [1.56, 0.89, 2.69], [7.46, 3.81, 7.63], [3.38, 5.63, 4.13], [1.12, 9.33, 5.7], [6.63, 2.03, 5.22], [6.29, 1.88, 2.77], [9.13, 2.1, 0.91], [8.61, 1.16, 7.48], [9.14, 4.49, 7.55], [2.52, 8.64, 4.8], [6.88, 3.33, 9.26], [8.46, 1.01, 3.71], [1.1, 8.56, 7.25], [2.19, 7.19, 0.92], [9.24, 1.97, 6.17], [7.55, 7.14, 5.9], [5.2, 6.19, 2.53], [2.44, 7.43, 7.32], [4.22, 2.92, 1.68], [6.94, 7.02, 1.01], [7.6, 2.25, 6.65], [4.79, 3.21, 4.1], [8.82, 1.12, 9.17], [3.37, 7.51, 5.79], [0.98, 5.36, 4.43], [2.46, 4.82, 0.94], [9.52, 1.29, 2.31], [7.25, 1.8, 8.36], [2.62, 0.58, 5.51], [1.86, 8.58, 2.92], [0.49, 3.46, 6.51], [9.41, 7.45, 1.92], [3.51, 0.45, 7.04], [0.72, 2.16, 9.29], [6.89, 0.76, 7.1], [2.04, 1.61, 4.28], [0.89, 3.5, 8.21], [8.19, 4.5, 9.09], [7.46, 1.94, 0.47], [1.77, 0.58, 7.09], [5.64, 8.43, 9.19], [2.6, 4.15, 3.09], [0.08, 3.71, 0.21], [2.81, 3.85, 5.48], [2.54, 9.02, 8.1], [0.37, 1.75, 3.78]], "H": [[6.6, 4.47, 7.17], [5.01, 9.29, 5.03], [9.57, 5.05, 3.85], [0.07, 6.32, 6.03], [6.96, 0.26, 1.62], [1.4, 3.5, 3.07], [2.32, 6.38, 7.85], [8.54, 0.01, 4.63], [0.09, 8.31, 7.81], [2.52, 9.17, 9.27], [3.02, 3.54, 7.52], [2.13, 1.5, 1.85], [0.57, 5.65, 0.81], [8.99, 9.59, 9.41], [4.24, 1.23, 7.54], [1.74, 1.78, 0.12], [9.35, 5.65, 7.42], [7.98, 5.64, 9.29], [5.04, 4.76, 8.13], [7.82, 8.4, 9.28], [1.91, 4.08, 8.41], [7.83, 4.07, 1.92], [8.63, 0.27, 2.61], [6.22, 9.6, 6.53], [3.47, 1.79, 0.1], [4.05, 5.93, 2.71], [3.86, 0.43, 3.19], [5.78, 3.66, 9.46], [0.33, 7.18, 9.44], [0.63, 4.61, 2.01], [8.08, 4.19, 5.16], [8.22, 7.51, 6.81], [5.31, 2.75, 7.59], [4.86, 8.45, 2.74], [8.12, 0.03, 7.12]], "N": [[4.05, 6.38, 5.11], [6.07, 6.31, 3.64], [0.68, 6.62, 5.27], [4.31, 1.96, 0.63], [5.56, 6.37, 1.16], [5.18, 8.03, 7.95], [3.16, 3.86, 1.74], [3.5, 3.54, 6.63], [0.48, 7.91, 3.09], [7.11, 1.6, 3.91], [0.92, 4.69, 1.03], [3.04, 6.02, 0.43], [5.04, 5.74, 8.37], [4.79, 9.13, 0.56], [7.98, 6.97, 2.05], [6.98, 7.95, 9.59], [2.11, 5.55, 3.47], [5.18, 2.77, 2.81], [0.68, 7.27, 0.77], [5.4, 2.74, 5.3], [6.26, 6.61, 6.16], [3.62, 4.07, 4.23], [1.35, 4.06, 5.37], [6.52, 1.16, 1.45], [8.09, 7.27, 4.55], [2.79, 8.07, 1.84]]}}, "density": {"method": "It's an input.", "g_per_cm3": 2.02}, "pressure": {"method": "The static pressure at that density, in r²SCAN+rVV10 by our DFT code.", "known_error": "It was within 1.5 GPa of VASP's in 19 films. It depends on the quench, and isn't a prediction of a deposited film's stress.", "gpa": 6.8}, "thermal_conductivity": {"method": "Calculated by the harmonic theory of Allen and Feldman, in r²SCAN+rVV10 without spin, by our plane-wave PAW DFT code. That relaxed the cell's atoms again at its volume, to 0.003 eV/Å, and found its force constants by perturbation theory, at 500 eV and the k-point (¼, ¼, ¼). They were interpolated to 4×4×4 wavevectors, with the long-ranged forces of the Born charges. A mode's diffusivity sums its couplings to the others by the heat flux, and we gave that sum's delta function a Gaussian's standard deviation of 2.3 meV, which is four spacings of the lower half of the modes. The modes have Bose–Einstein statistics, and the structure is frozen at every temperature. Anharmonicity, the long free paths of sound waves, any electrons' heat and a film's interfaces are left out.", "known_error": "It failed its check, and can read far too low. For 17 films of silicon nitride, silicon and carbon at room temperature, it gave a median 0.7 of the measured value, and 0.4 to 1.0 for eight in ten. It told them apart no better than one constant does. Hydrogenated silicon came out at a third of the measured value, and a bulk diamond-like carbon at under a tenth. Three carbon films read 0.8 to 1.5 at room temperature, and 0.4 to 0.9 at 100 K.", "cautions": ["Some of these results are doubtful; see the notes after them."], "at_300_k_w_per_m_k": 1.0, "along_x_y_and_z_at_300_k_w_per_m_k": [1.23, 0.747, 1.03], "by_temperature_w_per_m_k": {"100 K": 0.345, "150 K": 0.541, "200 K": 0.719, "250 K": 0.874, "300 K": 1.0, "400 K": 1.2, "500 K": 1.32, "600 K": 1.41}, "notes_on_the_results": {"cautions": ["In this cell, halving or doubling the Gaussian changes the value at 100 K by 15%."]}}, "dielectric_response": {"method": "Perturbation theory in r²SCAN+rVV10 by our DFT code, on a shifted 2×2×2 mesh, with the ions' part from the harmonic modes at Γ. One soft mode can dominate that part in a cell.", "known_error": "These weren't checked against measurements, and defect levels in a quenched cell's gap can inflate them. In 16 cells the electronic constant was a median 7% above that of a method in VASP, and the static one 11%.", "electronic_dielectric_constant": 4.67, "static_dielectric_constant": 6.45, "mean_born_charges_e": {"B": 0.89, "H": -0.07, "N": -2.06}}, "notes_on_the_results": {"remarks": ["1 of the 6 melts ended with crystallites or stacked layers, and is left out."]}, "run_times": ["r²SCAN+rVV10 relaxation, perturbation theory with a field and Allen–Feldman sums in our DFT code (124 atoms): 478 s on 16 vCPUs (AMD EPYC)."]}